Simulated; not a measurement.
{"formula": "Nb10C7", "space_group": "C2/m", "property": "electric field gradients and quadrupole couplings", "method": {"name": "r²SCAN", "program": "dft", "known_error": "In our tests on 74 crystals, 83 quadrupole couplings of various elements lay typically 10% from the measured ones, and within 25% four times in five, though small ones can be far off."}, "notes": ["The gradients are for atoms at rest. Vzz is the tensor's principal value of largest size. A coupling is the size of eQVzz/h, for the isotope's tabulated quadrupole moment Q (Stone, IAEA, INDC(NDS)-0833, 2021). A site's number counts its element's sites in the structure's order."], "caution": "Some of these results are doubtful; see the notes after them.", "values": {"sites": {"Nb1": {"Vzz_1e21_V_per_m2": 3.44, "asymmetry": 0.23, "Vzz_axis": "towards a neighbouring C", "isotope": "93Nb", "quadrupole_coupling_size_MHz": 26.6, "highest_NQR_line_MHz": 4.42}, "Nb2": {"Vzz_1e21_V_per_m2": -5.88, "asymmetry": 0.74, "Vzz_axis": "towards a neighbouring C", "isotope": "93Nb", "quadrupole_coupling_size_MHz": 45.5, "highest_NQR_line_MHz": 7.23}, "Nb3": {"Vzz_1e21_V_per_m2": 12.1, "asymmetry": 0.18, "Vzz_axis": "at 89° to its shortest bond (to C)", "isotope": "93Nb", "quadrupole_coupling_size_MHz": 93.5, "highest_NQR_line_MHz": 15.5}, "C1": {"Vzz_1e21_V_per_m2": -0.5, "asymmetry": 0.2}, "C2": {"Vzz_1e21_V_per_m2": -0.52, "asymmetry": 0.6}, "C3": {"Vzz_1e21_V_per_m2": -0.26, "asymmetry": 0.85}, "C4": {"Vzz_1e21_V_per_m2": -0.59, "asymmetry": 0.2}}}, "structure": {"cell": {"a": 5.471, "b": 15.65, "c": 5.486, "beta": 109.6}, "sites": [["Nb", "4i", 0.2354, 0, 0.7645], ["Nb", "8j", 0.2436, 0.3043, 0.2692], ["Nb", "8j", 0.249, 0.1024, 0.24], ["C", "2a", 0, 0, 0], ["C", "4g", 0, 0.3992, 0], ["C", "4h", 0, 0.1011, 0.5], ["C", "4h", 0, 0.3006, 0.5]], "relaxed_in": "r²SCAN", "starting_structure": "a calculated one from the Materials Project"}, "ground_state": {"method": "r²SCAN", "program": "dft", "energy_above_hull_meV_per_atom": 46, "magnetic_order": "none"}, "notes_on_the_results": {"notes": ["By Löwdin's projections, Nb1's d orbitals hold 3.98 electrons, and dxy + dx²−y² − (dxz + dyz)/2 − dz² is −0.11, with z along the axis of Vzz; Nb2's d orbitals hold 4.04 electrons, and dxy + dx²−y² − (dxz + dyz)/2 − dz² is +0.03, with z along the axis of Vzz; Nb3's d orbitals hold 4.09 electrons, and dxy + dx²−y² − (dxz + dyz)/2 − dz² is −0.16, with z along the axis of Vzz. These counts move charge from anions to cations, so they compare only between sites with like neighbours, and to about 0.03 electron. A positive imbalance makes Vzz more positive, but uneven p orbitals, which aren't counted, often outweigh it.", "At C1, C2, C3 and C4, a coarser mesh of k-points may change the gradient by up to a quarter, or by 0.04 × 10²¹ V/m² where it is small.", "Where the asymmetry is near 1, Vzz's sign and axis say little."]}, "run_times": {"this_property": ["r²SCAN single point with electric field gradients, 2 runs (17 atoms): 14 s (450 k-points) and 22 s (800 k-points) on 16 vCPUs (AMD EPYC).", "r²SCAN single point (17 atoms, 450 k-points): 20 s on 16 vCPUs (AMD EPYC).", "Together these used 15 vCPU-minutes."]}}